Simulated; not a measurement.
{"formula": "RbAcCuO3", "space_group": "C2/m", "property": "band gap", "method": {"name": "HSE06, without phonons or spin–orbit coupling, but for the values that name the coupling", "program": "dft", "known_error": "In our tests on nine magnetic oxides of copper, HSE06's gap was always wider than the measured one, by 1.4 eV on average."}, "notes": ["Whether the gap is direct is judged in the zone of the magnetic cell, which is twice as large as the crystal's primitive cell and folds its bands.", "Excitations within a partly filled d shell can absorb light far below this gap.", "That is with the moments along c, and is only an estimate, since a magnet's band edges may be other states in the two methods.", "The remaining notes are on the crystal's structure and ground state.", "r²SCAN binds monovalent Cu in oxides too weakly against divalent Cu and the metal, by about 0.1 eV for each Cu atom in our test against measurement. So it makes Cu₂O unstable against CuO and Cu, though the real one is stable.", "r²SCAN can choose the wrong magnetic order, or give one to a crystal that really has none."], "structure": {"cell": {"a": 13.635, "b": 4.056, "c": 7.791, "beta": 106.28}, "sites": [["Rb", "4i", 0.1377, 0, 0.0632], ["Cu", "4i", 0.4917, 0, 0.7106], ["Ac", "4i", 0.1504, 0, 0.5861], ["O", "4i", 0.0081, 0, 0.3008], ["O", "4i", 0.3435, 0, 0.6304], ["O", "4i", 0.3619, 0, 0.2231]], "relaxed_in": "r²SCAN", "starting_structure": "a calculated one from the Alexandria database"}, "values": {"band_gap_eV": 3.09, "gap_type": "indirect", "least_direct_gap_eV": 3.27, "band_gap_with_spin_orbit_eV": 3.06, "sizes_of_the_largest_moments_within_atomic_spheres_μB": {"Cu": 0.63}}, "ground_state": {"method": "r²SCAN", "program": "dft", "energy_above_hull_meV_per_atom": 13, "band_gap_eV": 1.08, "band_gap_with_spin_orbit_eV": 1.05, "magnetic_order": "antiferromagnetic"}, "notes_on_the_results": {"notes": ["The gap with spin–orbit coupling is HSE06's, less the 0.03 eV that the coupling takes from the gap in r²SCAN on this structure."]}, "run_times": {"this_property": ["HSE06 single point with band energies (24 atoms, 12 k-points, bands at 3 k-points, spin-polarised): 50 s on 32 vCPUs (Intel Xeon)."]}}